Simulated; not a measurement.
{"formula": "BaLa2PdO5", "space_group": "P4/mbm", "property": "shifts of the vibrations at Γ with pressure", "method": {"name": "harmonic modes at Γ, from force constants by perturbation theory in r²SCAN, in cells with 2% less and more volume, with the shape and atoms relaxed", "program": "The DFT code, with our own scripts for the modes and their slopes", "known_error": "In our tests on 14 insulators without moments, half of 62 measured slopes, all under 10 cm⁻¹ per GPa, were met within 0.4, and nine in ten within 1.1."}, "notes": ["A Grüneisen parameter is −d ln ν/d ln V, and a slope is that times the frequency over the bulk modulus, both at zero pressure and 0 K.", "In our tests, two codes' Grüneisen parameters differed by up to 0.15 for lines above 170 cm⁻¹, and mostly by up to 0.4 for those from 90 to 150, and none under 90 was compared. For a line near 90 cm⁻¹ that pressure softens fast, they were −5.9 and −4.4.", "Polar modes are taken at their transverse frequencies.", "The remaining notes are on the crystal's structure and ground state.", "In our tests on compounds of Rh, Ir, Pd, Pt or Au with oxygen or a halogen, the gap in r²SCAN was typically 30 to 50% narrower than HSE06's, which may itself be too wide."], "structure": {"cell": {"a": 6.886, "c": 5.939}, "sites": [["Ba", "2a", 0, 0, 0], ["La", "4h", 0.1747, 0.6747, 0.5], ["Pd", "2d", 0, 0.5, 0], ["O", "2b", 0, 0, 0.5], ["O", "8k", 0.3581, 0.8581, 0.2448]], "relaxed_in": "r²SCAN", "starting_structure": "a calculated one from the Open Quantum Materials Database"}, "values": {"highest_mode_slope_cm-1_per_GPa": 6.1, "highest_mode_gruneisen_parameter": 1.13, "least_gruneisen_parameter_of_modes_from_50_cm-1": 0.43, "modes": [{"frequency_cm-1": 74, "symmetry": "B1g", "allowed_in": "Raman", "gruneisen_parameter": 3.3, "slope_cm-1_per_GPa": 2.0, "kinetic_energy_and_motion": "La 100%"}, {"frequency_cm-1": 77, "symmetry": "Eu", "allowed_in": "infrared", "gruneisen_parameter": 3.1, "slope_cm-1_per_GPa": 1.9, "kinetic_energy_and_motion": "Ba 92%"}, {"frequency_cm-1": 79, "symmetry": "A1u", "allowed_in": "neither Raman nor infrared", "gruneisen_parameter": 4.1, "slope_cm-1_per_GPa": 2.6, "kinetic_energy_and_motion": "Ba 98%"}, {"frequency_cm-1": 81, "symmetry": "Eu", "allowed_in": "infrared", "gruneisen_parameter": 4.0, "slope_cm-1_per_GPa": 2.6, "kinetic_energy_and_motion": "Ba 79%"}, {"frequency_cm-1": 82, "symmetry": "A2u", "allowed_in": "infrared", "gruneisen_parameter": 5.1, "slope_cm-1_per_GPa": 3.4, "kinetic_energy_and_motion": "Ba 71%"}, {"frequency_cm-1": 108, "symmetry": "B1u", "allowed_in": "neither Raman nor infrared", "gruneisen_parameter": 1.6, "slope_cm-1_per_GPa": 1.4, "kinetic_energy_and_motion": "La 99%"}, {"frequency_cm-1": 112, "symmetry": "Eu", "allowed_in": "infrared", "gruneisen_parameter": 2.9, "slope_cm-1_per_GPa": 2.6, "kinetic_energy_and_motion": "Pd 57%, La 24%, O 17%; shifts PdO₄ groups"}, {"frequency_cm-1": 113, "symmetry": "Eg", "allowed_in": "Raman", "gruneisen_parameter": 2.7, "slope_cm-1_per_GPa": 2.5, "kinetic_energy_and_motion": "La 87%"}, {"frequency_cm-1": 122, "symmetry": "A1u", "allowed_in": "neither Raman nor infrared", "gruneisen_parameter": 3.1, "slope_cm-1_per_GPa": 3.0, "kinetic_energy_and_motion": "O 99%"}, {"frequency_cm-1": 144, "symmetry": "Eu", "allowed_in": "infrared", "gruneisen_parameter": 2.6, "slope_cm-1_per_GPa": 3.0, "kinetic_energy_and_motion": "La 47%, Pd 38%, O 15%"}, {"frequency_cm-1": 149, "symmetry": "A1g", "allowed_in": "Raman", "gruneisen_parameter": 2.2, "slope_cm-1_per_GPa": 2.7, "kinetic_energy_and_motion": "La 100%"}, {"frequency_cm-1": 159, "symmetry": "B1u", "allowed_in": "neither Raman nor infrared", "gruneisen_parameter": 1.9, "slope_cm-1_per_GPa": 2.5, "kinetic_energy_and_motion": "Pd 71%, O 29%; shifts PdO₄ groups"}, {"frequency_cm-1": 163, "symmetry": "A2g", "allowed_in": "neither Raman nor infrared", "gruneisen_parameter": 2.9, "slope_cm-1_per_GPa": 3.8, "kinetic_energy_and_motion": "La 75%, O 25%"}, {"frequency_cm-1": 167, "symmetry": "Eg", "allowed_in": "Raman", "gruneisen_parameter": 3.2, "slope_cm-1_per_GPa": 4.3, "kinetic_energy_and_motion": "O 88%; turns PdO₄ groups"}, {"frequency_cm-1": 181, "symmetry": "Eu", "allowed_in": "infrared", "gruneisen_parameter": 1.96, "slope_cm-1_per_GPa": 2.9, "kinetic_energy_and_motion": "La 59%, Pd 23%, O 15%"}, {"frequency_cm-1": 193, "symmetry": "A2u", "allowed_in": "infrared", "gruneisen_parameter": 2.01, "slope_cm-1_per_GPa": 3.1, "kinetic_energy_and_motion": "O 40%, Pd 34%, La 25%"}, {"frequency_cm-1": 202, "symmetry": "B1g", "allowed_in": "Raman", "gruneisen_parameter": 2.29, "slope_cm-1_per_GPa": 3.7, "kinetic_energy_and_motion": "O 100%; turns PdO₄ groups"}, {"frequency_cm-1": 217, "symmetry": "Eg", "allowed_in": "Raman", "gruneisen_parameter": 1.6, "slope_cm-1_per_GPa": 2.8, "kinetic_energy_and_motion": "O 100%; turns PdO₄ groups"}, {"frequency_cm-1": 222, "symmetry": "Eu", "allowed_in": "infrared", "gruneisen_parameter": 1.6, "slope_cm-1_per_GPa": 2.9, "kinetic_energy_and_motion": "O 70%, Pd 26%; bends PdO₄ groups"}, {"frequency_cm-1": 231, "symmetry": "B2u", "allowed_in": "neither Raman nor infrared", "gruneisen_parameter": 1.76, "slope_cm-1_per_GPa": 3.3, "kinetic_energy_and_motion": "O 100%; bends PdO₄ groups"}, {"frequency_cm-1": 232, "symmetry": "B2g", "allowed_in": "Raman", "gruneisen_parameter": 1.2, "slope_cm-1_per_GPa": 2.2, "kinetic_energy_and_motion": "La 98%"}, {"frequency_cm-1": 248, "symmetry": "A2u", "allowed_in": "infrared", "gruneisen_parameter": 0.61, "slope_cm-1_per_GPa": 1.2, "kinetic_energy_and_motion": "O 67%, La 25%"}, {"frequency_cm-1": 277, "symmetry": "A2g", "allowed_in": "neither Raman nor infrared", "gruneisen_parameter": 0.82, "slope_cm-1_per_GPa": 1.8, "kinetic_energy_and_motion": "O 75%, La 25%; turns PdO₄ groups"}, {"frequency_cm-1": 298, "symmetry": "Eu", "allowed_in": "infrared", "gruneisen_parameter": 1.75, "slope_cm-1_per_GPa": 4.2, "kinetic_energy_and_motion": "O 95%; stretches La–O"}, {"frequency_cm-1": 318, "symmetry": "B1u", "allowed_in": "neither Raman nor infrared", "gruneisen_parameter": 0.43, "slope_cm-1_per_GPa": 1.1, "kinetic_energy_and_motion": "O 87%; bends PdO₄ groups"}, {"frequency_cm-1": 324, "symmetry": "A1u", "allowed_in": "neither Raman nor infrared", "gruneisen_parameter": 0.94, "slope_cm-1_per_GPa": 2.5, "kinetic_energy_and_motion": "O 99%"}, {"frequency_cm-1": 326, "symmetry": "A2u", "allowed_in": "infrared", "gruneisen_parameter": 0.58, "slope_cm-1_per_GPa": 1.5, "kinetic_energy_and_motion": "O 81%, Pd 19%; bends PdO₄ groups"}, {"frequency_cm-1": 332, "symmetry": "Eu", "allowed_in": "infrared", "gruneisen_parameter": 1.24, "slope_cm-1_per_GPa": 3.3, "kinetic_energy_and_motion": "O 84%; bends PdO₄ groups"}, {"frequency_cm-1": 350, "symmetry": "A1g", "allowed_in": "Raman", "gruneisen_parameter": 0.79, "slope_cm-1_per_GPa": 2.2, "kinetic_energy_and_motion": "O 100%; bends PdO₄ groups"}, {"frequency_cm-1": 363, "symmetry": "B2g", "allowed_in": "Raman", "gruneisen_parameter": 0.82, "slope_cm-1_per_GPa": 2.4, "kinetic_energy_and_motion": "O 100%; bends PdO₄ groups"}, {"frequency_cm-1": 394, "symmetry": "Eu", "allowed_in": "infrared", "gruneisen_parameter": 1.36, "slope_cm-1_per_GPa": 4.3, "kinetic_energy_and_motion": "O 95%; stretches La–O"}, {"frequency_cm-1": 543, "symmetry": "B1u", "allowed_in": "neither Raman nor infrared", "gruneisen_parameter": 1.71, "slope_cm-1_per_GPa": 7.5, "kinetic_energy_and_motion": "O 84%, Pd 16%; stretches Pd–O antisymmetrically"}, {"frequency_cm-1": 548, "symmetry": "A2u", "allowed_in": "infrared", "gruneisen_parameter": 1.67, "slope_cm-1_per_GPa": 7.4, "kinetic_energy_and_motion": "O 86%; stretches Pd–O antisymmetrically"}, {"frequency_cm-1": 574, "symmetry": "Eg", "allowed_in": "Raman", "gruneisen_parameter": 1.49, "slope_cm-1_per_GPa": 6.9, "kinetic_energy_and_motion": "O 100%; stretches Pd–O antisymmetrically"}, {"frequency_cm-1": 611, "symmetry": "Eu", "allowed_in": "infrared", "gruneisen_parameter": 1.27, "slope_cm-1_per_GPa": 6.3, "kinetic_energy_and_motion": "O 90%; stretches Pd–O antisymmetrically"}, {"frequency_cm-1": 649, "symmetry": "A1g", "allowed_in": "Raman", "gruneisen_parameter": 1.15, "slope_cm-1_per_GPa": 6.0, "kinetic_energy_and_motion": "O 100%; stretches Pd–O symmetrically"}, {"frequency_cm-1": 662, "symmetry": "B2g", "allowed_in": "Raman", "gruneisen_parameter": 1.13, "slope_cm-1_per_GPa": 6.1, "kinetic_energy_and_motion": "O 99%; stretches Pd–O symmetrically"}], "bulk_modulus_GPa": 123, "percent_change_of_axes_for_1_percent_of_volume": {"a": 0.35, "c": 0.3}}, "ground_state": {"method": "r²SCAN", "program": "dft", "energy_above_hull_meV_per_atom": 0, "magnetic_order": "none"}, "notes_on_the_results": {"notes": ["A separate calculation of its harmonic spectrum, by frozen waves, found no imaginary mode at its own wavevectors."]}, "run_times": {"this_property": ["r²SCAN relaxation in a fixed cell, 5 runs (18 atoms, 128 k-points): from 8 s (1 step) to 15 s (4 steps) on 16 vCPUs (AMD EPYC), summing to 58 s.", "r²SCAN DFPT Γ-point phonons with their ground state, 3 runs (18 atoms, 48 k-points): 33 to 37 s each on 16 vCPUs (AMD EPYC), summing to 1.8 min.", "Together these used 44 vCPU-minutes."]}}